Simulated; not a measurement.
{"formula": "As4S3", "space_group": "Pnma", "property": "relaxed structure and ground state", "method": {"name": "BEEF-vdW", "program": "VASP 6.6.1", "in_general": "The crystal is relaxed with density functional theory in VASP, a plane-wave PAW code, using BEEF-vdW, a nonlocal van der Waals functional that was trained on molecules, solids and surfaces, with spin. DFT starts from a learned potential's guess (PET-MAD or PET-OMat) where that lies near the starting structure, and from the starting structure too where the guess goes far. A few collinear magnetic orders are tried wherever a moment survives, and the relaxation keeps the starting symmetry unless such an order lowers it. All this is at 0 K, for perfectly ordered crystals, without zero-point energy, spin–orbit coupling or a Hubbard U. VASP gives the energies, forces and stresses, and our own optimiser moves the atoms and the cell, with the stress corrected for the finite cutoff.", "caveats": ["Another known form has the same space group, so a measurement may be of that."]}, "values": {"volume_Å3_per_atom": 34.08, "density_g_per_cm3": 2.76, "formation_energy_eV_per_atom": -0.144, "band_gap_eV": 2.43, "least_direct_gap_eV": 2.43, "magnetic_order": "none"}, "structure": {"cell": {"a": 9.767, "b": 9.036, "c": 10.811}, "sites": [["As", "4c", 0.008, 0.25, 0.0582], ["As", "4c", 0.1622, 0.25, 0.5566], ["As", "8d", 0.1472, 0.61, 0.7965], ["S", "4c", 0.3852, 0.25, 0.6164], ["S", "8d", 0.1737, 0.0608, 0.4188]], "relaxed_in": "BEEF-vdW", "starting_structure": "a measured one from the Crystallography Open Database", "before_relaxation": {"space_group": "Pnma", "cell": {"a": 9.12, "b": 7.99, "c": 10.1}, "sites": [["As", "4c", 0.0188, 0.25, 0.0697], ["As", "4c", 0.1575, 0.25, 0.5587], ["As", "8d", 0.1466, 0.5966, 0.7838], ["S", "4c", 0.3921, 0.25, 0.617], ["S", "8d", 0.1674, 0.0402, 0.4149]]}}, "measured": ["Measured at an unlisted temperature: a = 9.120 Å, b = 7.990 Å and c = 10.100 Å (Journal of the Chemical Society A: Inorganic, Physical, Theoretical, page 1800, 1970; COD 9012835). The relaxed volume is 29.6% larger. In the measured cell, the relaxed fractional coordinates put every atom within 0.18 Å of its measured place. One As atom's 2 nearest As in the measured crystal lie at a mean of 2.44 Å, and in the relaxed one the same atoms lie at a mean of 2.52 Å. One As atom's 3 nearest S in the measured crystal lie at a mean of 2.22 Å, and in the relaxed one the same atoms lie at a mean of 2.27 Å. Either the calculation or the measurement may be at fault, since published coordinates are often much less sure than the cell."], "notes_on_the_results": {"notes": ["Relaxed As₄S₃: space group Pnma, 28 atoms in the primitive cell, 34.08 Å³ per atom, 2.76 g/cm³", "Neighbours: As1 has 1 S at 2.24 Å and 2 As at 2.52 Å. As2 has 3 S at 2.27 Å [AsS₃ trigonal pyramid]. As3 has 1 S at 2.24 Å and 2 As at 2.52 and 2.53 Å. S1 has 2 As at 2.24 and 2.27 Å (106° apart). S2 has 2 As at 2.24 and 2.27 Å (106° apart).", "The strongest bonds, judged by their lengths, form separate As₄S₃ groups, and the shortest contact between those is As–S at 3.93 Å.", "DFT ends in this structure both from the starting structure and from a learned potential's guess.", "Formation energy: −0.144 eV per atom, from grey As (space group R-3m) and orthorhombic S₈ (space group Fddd).", "Magnetism: no moments survive from a start with parallel spins.", "Band gap (BEEF-vdW): 2.43 eV, direct, at Γ."]}, "run_times": {"this_calculation": ["VASP, BEEF-vdW single point, 2 runs (28 atoms, 8 k-points, spin-polarised, light settings): 86 s to 3.2 min each on 32 vCPUs.", "The learned potential PET-OMat, finite-difference Hessian to precondition DFT's relaxation, 4 runs (28 atoms): 7 to 14 s each on 4 vCPUs (AMD EPYC), summing to 45 s.", "VASP, BEEF-vdW relaxation, 4 runs (28 atoms): from 6.4 min (4 k-points, 5 steps) to 24 min (8 k-points, 10 steps) on 32 vCPUs, summing to 55 min.", "VASP, BEEF-vdW single point with band energies (28 atoms, 24 k-points, bands at 52 k-points): 15 min on 32 vCPUs (AMD EPYC).", "Together these used 40 vCPU-hours."]}}